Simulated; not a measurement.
{"formula": "CdFe2Br8", "space_group": "C2/m", "property": "magnetic ground state among collinear orders", "method": {"name": "r²SCAN+U+rVV10 (U = 2.5 eV on Fe)", "program": "dft", "known_error": "On oxides and halides with a U in our tests, it told rightly whether a magnet has a net moment or is an antiferromagnet in 158 of 184, missed measured ordered moments by 0.3 μB on average, and gave an order to 10 of 11 that really have none. Its competing phases and elements may have used any of our builds. Put on one zero, their energies agreed within 0.13 meV per atom in nine of ten, but about one magnetic run in fifty ended in another state."}, "notes": ["The moments are spins alone, and a site's is that within a sphere whose radius is about 0.4 of its atom's shortest bond.", "A label such as Br1 counts that element's sites, in the structure's order.", "In our tests on five chlorides and bromides, the gap in r²SCAN with a U was up to 1.5 eV too narrow."], "caution": "Some of these results are doubtful; see the notes after them.", "values": {"magnetic_order": "antiferromagnetic", "kind_of_order_is_decided_in_this_method": true, "net_moment_μB_per_formula_unit": 0.0, "site_moments_μB": {"Fe": [3.85, -3.85], "Br1": [0.12, -0.12], "Br2": [0.17, -0.17], "Br3": [0.12, -0.12]}, "list_of_orders": [{"order": "the ground state's order (spins opposed in all of the Fe–Fe pairs at 4.74 Å, none at 4.95 Å and none at 6.41 Å)", "energy_meV_per_magnetic_atom": -14.0}, {"order": "spins opposed in none of the Fe–Fe pairs at 4.74 Å, all at 4.95 Å and all at 6.41 Å", "energy_meV_per_magnetic_atom": -12.3}, {"order": "spins opposed in all of the Fe–Fe pairs at 4.74 Å, all at 4.95 Å and none at 6.41 Å", "energy_meV_per_magnetic_atom": -12.1}, {"order": "spins opposed in half of the Fe–Fe pairs at 4.74 Å, all at 4.95 Å and none at 6.41 Å", "energy_meV_per_magnetic_atom": -11.2}, {"order": "parallel spins", "energy_meV_per_magnetic_atom": 0}]}, "structure": {"cell": {"a": 13.583, "b": 7.858, "c": 6.408, "beta": 93.58}, "sites": [["Cd", "2a", 0, 0, 0], ["Fe", "4i", 0.1763, 0, 0.6249], ["Br", "4i", 0.1754, 0, 0.2548], ["Br", "4i", 0.3388, 0, 0.7476], ["Br", "8j", 0.0872, 0.2377, 0.7512]], "relaxed_in": "r²SCAN+U+rVV10 (U = 2.5 eV on Fe)", "starting_structure": "a calculated one from the Open Quantum Materials Database"}, "ground_state": {"method": "r²SCAN+U+rVV10", "program": "dft", "energy_above_hull_meV_per_atom": 52}, "notes_on_the_results": {"notes": ["By their coarse meshes of k-points, the list's energies can be several meV off.", "The crystal's relaxation moved far from the starting structure.", "Spins are opposed in all of the Fe–Fe pairs at 4.73 Å and in none at 4.95 Å. The spins form alternating (010) layers, 3.9 Å apart.", "This is the lowest state found from 18 collinear starts. The list's distances and energies, per Fe, are from rougher runs with fewer k-points, on the structure relaxed from parallel spins. With the two compared states relaxed and with the full k-points, this state lies 14.4 meV per Fe below parallel spins. The list leaves out further states, from −8.5 up."]}}